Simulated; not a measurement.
{"formula": "YWN3", "space_group": "C2/c", "property": "point defect", "of": {"defect": "interstitial W"}, "method": {"name": "r²SCAN supercell at one k-point, searched from several starting structures in PBEsol, relaxed in VASP, given its energies by single points in our DFT code, corrected for its size, and set against HSE06's band edges", "program": "VASP 6.6.1 for the supercells' structures, with our DFT code for their energies, our DFT code for the band edges and the permittivity, and pydefect 0.10.1 for the correction", "known_error": "This sort of defect wasn't checked systematically, but donors' levels deeper than 0.1 eV were 0.4 eV from measured ones on average, and anion vacancies' 0.6 eV; formation energies were 0.5 eV off for Schottky and Frenkel pairs, nearly all in halides, and a like calculation of neutral oxygen vacancies was 0.8 eV off. All those tests but the oxygen vacancies' had VASP's energies for the supercells, and not our DFT code's. The cells weren't relaxed again in our DFT code, which would usually change the energies only slightly. A capture's relaxation and emission peak are more sensitive to that."}, "notes": ["Charges from +6 to 0 were calculated, in a supercell of 60 atoms whose images lie 9.5 Å apart. There, at one mean-value k-point, away from Γ, VASP relaxed 18 defect structures with PBEsol, and then, with r²SCAN, the best at each charge that the defect held. A relaxation stops, often at its first step in the second functional, once it is predicted to gain under 4 meV more in the first or 8 meV in the second, and that gain is counted. One that runs out of steps may have up to 50 meV left. The size correction (after Kumagai and Oba) uses a static permittivity of 13.3 to 17.0 by axis.", "The remaining notes are on the crystal's structure and ground state.", "The gap in r²SCAN is typically 20 to 30% too narrow, by our tests."], "caution": "Some of these results are doubtful; see the notes after them.", "structure": {"cell": {"a": 10.997, "b": 9.484, "c": 6.237, "beta": 111.24}, "sites": [["Y", "4e", 0, 0.0893, 0.25], ["Y", "4e", 0, 0.7059, 0.25], ["W", "8f", 0.2091, 0.4093, 0.2321], ["N", "8f", 0.1112, 0.1097, 0.6535], ["N", "8f", 0.133, 0.2417, 0.154], ["N", "8f", 0.143, 0.5011, 0.4436]], "relaxed_in": "r²SCAN", "starting_structure": "a calculated one from the Materials Project"}, "values": {"host_band_gap_eV": 3.38, "stable_charges": [6, 4, 3, 2, 1, 0], "further_charges_may_be_stable": true, "transition_levels": [{"charges": "+6/+4", "above_valence_band_eV": 0.94, "below_conduction_band_eV": 2.44}, {"charges": "+4/+3", "above_valence_band_eV": 1.16, "below_conduction_band_eV": 2.22}, {"charges": "+3/+2", "above_valence_band_eV": 1.86, "below_conduction_band_eV": 1.52}, {"charges": "+2/+1", "above_valence_band_eV": 1.89, "below_conduction_band_eV": 1.49}, {"charges": "+1/0", "above_valence_band_eV": 2.29, "below_conduction_band_eV": 1.08}], "formation_energy_with_fermi_level_at_valence_band_top_eV": {"+6": -5.65, "+5": -4.67, "+4": -3.78, "+3": -2.62, "+2": -0.76, "+1": 1.13, "0": 3.42}, "formation_energy_with_fermi_level_in_mid_gap_eV": 2.45, "growth_for_these_energies": {"favours_the_defect": "most", "chemical_potentials_from_elements_at_0_K_eV": {"W": 0.0}, "in_equilibrium_with": ["elemental W"]}, "opposite_growth": {"chemical_potentials_from_elements_at_0_K_eV": {"W": -0.07}, "in_equilibrium_with": ["N₂ gas at 1000 K and 1 bar", "solid YN from the Materials Project"], "adds_to_formation_energy_eV": 0.07}, "unpaired_electrons": {"+6": 0, "+4": 0, "+3": 1, "+2": 0, "+1": 1, "0": 0}, "capture_of_a_carrier": {"charge_before": 2, "captures": "hole", "zero_phonon_line_eV": 1.86, "relaxation_energy_eV": 0.88, "mean_phonon_energy_meV": 39, "huang_rhys_factor": null, "classical_barrier_to_nonradiative_capture_eV": 0.27, "emission_peak_if_radiative_eV": 0.98, "emission_width_at_300_K_eV": 0.55}}, "ground_state": {"method": "r²SCAN", "program": "our DFT code", "energy_above_hull_meV_per_atom": 14, "magnetic_order": "none"}, "notes_on_the_results": {"notes": ["Aligned by the mean electrostatic potential, HSE06's valence-band top lies 0.44 eV below r²SCAN's, and its conduction-band bottom 0.25 eV above r²SCAN's, whose gap is 2.69 eV with the supercell's settings. These values leave out spin–orbit coupling, which narrows the ground state's gap by 0.02 eV. Unless it is said below, a deep level stays put while those edges move, so its depth changes by that edge's shift.", "The formation energies and levels are from single points in our DFT code with r²SCAN, at the same k-point, on the structures that VASP relaxed: the perfect cell's and the defect's at charges of +6, +5, +4, +3, +2, +1 and 0. The elements' energies are our DFT code's too, as the chemical potentials are. The structures, the spins, the orbitals that decide which states count and the relaxation that follows a capture are VASP's. So are r²SCAN's own gap and band edges above.", "The level (+6/+4) takes more than one electron at once, but there the charge +5 lies 0.05 eV higher, so near that a negative U isn't shown.", "At a charge of +4, it has 4 N at 1.76 to 2.10 Å, and 3 N atoms have moved 0.7 to 0.8 Å towards it. At a charge of +3, with one unpaired electron and 67% of the atoms' spin on one W, it has 6 N at 2.03 to 2.43 Å, and one Y atom has moved 1.0 Å away from it. At a charge of +2, it has 5 N at 1.98 to 2.22 Å, and one N atom has moved 0.8 Å towards it. At a charge of +6, it has 5 N at 1.73 to 2.10 Å, and one W atom has moved 1.0 Å away from it. At a charge of +1, with one unpaired electron and 57% of the atoms' spin on one W, it has 4 N at 1.98 to 2.16 Å.", "At a charge of +2 the defect can capture a hole from the valence-band top, which frees 1.86 eV. The atoms then move, by 11.2 amu^½ Å in mass-weighted distance, and give 0.88 eV to phonons, so the emission peaks at 0.98 eV. Of that relaxation, 0.28 eV is the correction for the cell's size, mostly for the ions' polarisation beyond it. The motion and its forces are only those within the cell. By the forces that set off that motion, the phonons' mean energy is 39 meV, and so the Huang–Rhys factor is 22. That makes the band 0.44 eV wide at half its height in the cold, and 0.55 eV at 300 K. The two states' parabolas cross 0.27 eV up, which is the classical barrier to capture without light. Any error in HSE06's gap passes into these energies. Stiff modes rule the phonons' mean energy, and far softer ones the atoms' motion, so that Huang–Rhys factor can't be trusted. This isn't the light of a transition within W's own d or f shells, which wasn't calculated. In our tests in GaN, this method's emission peaks were 0.15 to 0.9 eV too low.", "At a charge of +6 at least one starting structure didn't settle, or rearranged the whole cell, and is left out. Where W has a partly filled d or f shell, its levels are less sure, since r²SCAN misplaces such a shell. No run was made at a negative charge, since the search stops where PBEsol shows no level of the defect's own for more electrons, so such a state isn't ruled out. At a charge of +6 the correction for the cell's size is 4.9 eV. It takes the charge as a point, and hasn't been tested here at so high a charge, so what rests on that state is less sure than usual.", "N₂ is taken as no richer than at 1000 K and 1 bar, and all else is at 0 K. With the Fermi level less than 0.94 eV above the valence-band top its energy is below zero, so it would form until it had pushed the Fermi level back.", "The size correction reaches 4.9 eV, so the energy at a charge of +6, +5, +4 and +3 is less sure. The charge +2 is stable by only 0.02 eV, which is within this method's error, so it may not be stable at all. Its structure at a charge of 0 isn't described here, and may differ by bonds that are broken or made. Each charge's spin was chosen at a k-point that splits degenerate levels, and in PBEsol unless another came close there, so a higher one may be the true one. Only its likeliest places were calculated, so a lower one may have been missed. Only the nearest neighbours are listed, so longer bonds may be left out. HSE06 often makes so wide a gap too narrow, by a few tenths of an eV or, in the widest, by over 2 eV, so levels may lie further from one edge or both than is given, and one just inside the true gap may be missed. The edges' error also passes into the formation energies of charged states, and of those with a shallow or localised carrier.", "The remaining notes are on the crystal's structure and ground state.", "The crystal lies 14 meV per atom above another structure of this formula, one from our own calculations in space group Pnma."]}, "run_times": {"this_property": ["Our DFT code, r²SCAN single point, 9 runs: from 11 s (20 atoms, 36 k-points) to 92 s (61 atoms, 1 k-point, spin-polarised, charged cell) on 4 vCPUs (Intel Xeon), summing to 7.2 min.", "Our DFT code, HSE06 single point with band energies (20 atoms, 36 k-points, bands at 7 k-points): 3.3 min on 16 vCPUs (AMD EPYC).", "Our DFT code, r²SCAN single point with band energies (20 atoms, 75 k-points, bands at 4 k-points): 19 s on 4 vCPUs (Intel Xeon Platinum 8488C).", "Our DFT code, r²SCAN DFPT Γ-point phonons, permittivity and Born charges with their ground state (20 atoms, 48 k-points, further k-points of its own for the field's response): 5 s on one H100 GPU.", "pydefect, finite-size charge corrections, 24 runs: 2 to 3 s each on 4 vCPUs (AMD EPYC), summing to 66 s.", "Its runs, timed or not, include those on the perfect crystal, and any on an element, but not those behind its hull of competing phases."]}}